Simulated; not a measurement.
{"formula": "Mg2Ag2Al", "space_group": "C2/c", "property": "Bader charges", "method": {"name": "r²SCAN, with Bader's analysis of the density", "program": "our DFT code", "known_error": "In our tests on over 100 crystals, our DFT code's and VASP's mean charges of an element differed by 0.01 e in the median, and by about 0.3 e at most, in perchlorates, where our DFT code's match a calculation with all the electrons."}, "notes": ["A Bader charge is not an oxidation state: in a salt it's usually smaller, and in an alloy it also counts how the atoms share the space.", "Our own script averages the atoms' charges, and gives any maximum of the density on a bond between two like atoms of a non-metal or metalloid to those atoms.", "Electrons between the atoms, as in an electride, count as an atom's unless the density has a maximum there."], "values": {"mean_charges_e": {"Mg": 1.54, "Ag": -1.4, "Al": -0.28}, "mean_basin_volumes_Å3": {"Mg": 6.5, "Ag": 27.4, "Al": 22.2}}, "structure": {"cell": {"a": 9.894, "b": 5.141, "c": 7.506, "beta": 109.7}, "sites": [["Mg", "8f", 0.1839, 0.1515, 0.1476], ["Ag", "8f", 0.1049, 0.3335, 0.4602], ["Al", "4e", 0, 0.7697, 0.25]], "relaxed_in": "r²SCAN", "starting_structure": "a calculated one from the Alexandria database"}, "ground_state": {"method": "r²SCAN", "program": "our DFT code", "energy_above_hull_meV_per_atom": 46, "magnetic_order": "none"}, "repeats": [{"of": "Bader's analysis", "report": ["The program critic2 divided VASP's r²SCAN density of our DFT code's structure among the atoms by Bader's method.", "Bader charges, in e, as each element's mean: Mg +1.49, Ag −1.38 and Al −0.23."]}], "run_times": {"this_property": ["Our DFT code, r²SCAN single point with Bader charges (10 atoms, 480 k-points): 14 s on 16 vCPUs (AMD EPYC)."]}}